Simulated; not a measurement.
{"formula": "Bi8Se9", "space_group": "R-3m", "property": "Bader charges", "method": {"name": "r²SCAN+rVV10, with Bader's analysis of the density", "program": "our DFT code", "known_error": "In our tests on over 100 crystals, our DFT code's and VASP's mean charges of an element differed by 0.01 e in the median, and by about 0.3 e at most, in perchlorates, where our DFT code's match a calculation with all the electrons."}, "notes": ["Sites are numbered by element in the order of the structure's list, and are given only where an element's atoms differ by 0.05 e or more.", "A Bader charge is not an oxidation state: in a salt it's usually smaller, and in an alloy it also counts how the atoms share the space.", "Our own script averages the atoms' charges, and gives any maximum of the density on a bond between two like atoms of a non-metal or metalloid to those atoms.", "Electrons between the atoms, as in an electride, count as an atom's unless the density has a maximum there.", "The values leave out spin–orbit coupling."], "caution": "The crystal's structure or ground state is in some doubt; see the notes after the results.", "structure": {"cell": {"a": 4.19, "c": 99.846}, "sites": [["Bi", "6c", 0, 0, 0.1155], ["Bi", "6c", 0, 0, 0.1755], ["Bi", "6c", 0, 0, 0.3525], ["Bi", "6c", 0, 0, 0.4107], ["Se", "3a", 0, 0, 0], ["Se", "6c", 0, 0, 0.0621], ["Se", "6c", 0, 0, 0.2367], ["Se", "6c", 0, 0, 0.2989], ["Se", "6c", 0, 0, 0.4644]], "relaxed_in": "r²SCAN+rVV10", "starting_structure": "a calculated one from the Materials Project"}, "values": {"mean_charges_e": {"Bi": 0.84, "Se": -0.75}, "charges_of_unlike_sites_e": {"Bi1": 1.08, "Bi2": 0.1, "Bi3": 1.11, "Bi4": 1.1, "Se1": -0.9, "Se2": -0.65, "Se3": -0.89, "Se4": -0.66, "Se5": -0.72}, "mean_basin_volumes_Å3": {"Bi": 27.1, "Se": 32.2}}, "ground_state": {"method": "r²SCAN+rVV10", "program": "our DFT code", "energy_above_hull_meV_per_atom": 4, "magnetic_order": "none"}, "notes_on_the_results": {"notes": ["The remaining notes are on the crystal's structure and ground state.", "The ground state's bands, in r²SCAN+rVV10, touch or overlap only slightly, and that functional can close a real gap.", "Spin–orbit coupling takes the ground state's density of states at the Fermi level from 0.04 to 0.09 per eV per atom."]}, "run_times": {"this_property": ["Our DFT code, r²SCAN+rVV10 single point with Bader charges (17 atoms, 100 k-points): 16 s on 16 vCPUs (AMD EPYC)."]}}